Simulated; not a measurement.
{"formula": "TiO2", "space_group": "Pbca", "property": "point defect", "of": {"defect": "V on Ti's site"}, "method": {"name": "HSE06 supercell at one k-point, with the atoms held where r²SCAN left them after a search in PBEsol, and corrected for its size", "program": "VASP 6.6.1, with our DFT code for the band gap and the permittivities, and pydefect 0.10.1 for the correction", "known_error": "Twelve levels of V to Ni in five semiconductors, none an oxide or halide, lay 0.2 eV too near the valence band on average and up to 0.75."}, "notes": ["Charges from +1 to −1 were calculated, in a supercell of 96 atoms whose images lie 10.7 Å apart. There, at one mean-value k-point, away from Γ, VASP relaxed twelve defect structures with PBEsol, and then, with r²SCAN, the best at each charge that the defect held. A relaxation stops, often at its first step in the second functional, once it is predicted to gain under 4 meV more in the first or 8 meV in the second, and that gain is counted. One that runs out of steps may have up to 50 meV left. The size correction (after Kumagai and Oba) uses a static permittivity of 51 to 78 by axis.", "Where V has a partly filled d or f shell, its levels are less sure, since its structures and spins are r²SCAN's, and a hybrid too can misplace such a shell.", "Only the nearest neighbours are listed, so longer bonds may be left out.", "In such a compound of Ti, HSE06's gap may be too wide as well as too narrow, and the levels' depths err with it.", "The remaining notes are on the crystal's structure and ground state.", "The gap in r²SCAN is typically 20 to 30% too narrow, by our tests."], "caution": "Some of these results are doubtful; see the notes after them.", "values": {"host_band_gap_eV": 3.87, "stable_charges": [1, 0, -1], "transition_levels": [{"charges": "+1/0", "above_valence_band_eV": 1.95, "below_conduction_band_eV": 1.91}, {"charges": "0/-1", "above_valence_band_eV": 2.8, "below_conduction_band_eV": 1.07}]}, "structure": {"cell": {"a": 5.135, "b": 9.189, "c": 5.454}, "sites": [["Ti", "8c", 0.1382, 0.129, 0.0944], ["O", "8c", 0.0353, 0.7302, 0.11], ["O", "8c", 0.1829, 0.5103, 0.3511]], "relaxed_in": "r²SCAN", "starting_structure": "a measured one from the Crystallography Open Database"}, "ground_state": {"method": "r²SCAN", "program": "our DFT code", "energy_above_hull_meV_per_atom": 0, "magnetic_order": "none"}, "notes_on_the_results": {"notes": ["VASP then ran HSE06 on three of the defect's structures and on the perfect cell, with the atoms held. Those are the states that were stable in r²SCAN or might become so, and the hybrid hasn't tested any other charge. The valence-band top is the perfect cell's highest level, moved by r²SCAN's step from its k-point to the true top, and the gap of 3.9 eV is HSE06's by our DFT code.", "As the Fermi level rises through the gap, the defect's charge goes from +1 to 0, then −1. (+1/0) lies 1.95 eV above the valence-band top and 1.91 eV below the conduction-band bottom. (0/−1) lies 2.80 eV above the valence-band top and 1.07 eV below the conduction-band bottom.", "Counting from the valence-band top, the study from r²SCAN's energies, in the same gap, has (+1/0) at 2.41 eV; (0/−1) at 2.92 eV.", "At a charge of +1, it has 6 O at 1.74 to 2.08 Å, where Ti had 6 O at 1.86 to 2.06 Å. At a charge of 0, with one unpaired electron and 90% of the atoms' spin on one V, it has 6 O at 1.77 to 2.05 Å, where Ti had 6 O at 1.86 to 2.06 Å. At a charge of −1, with two unpaired electrons and 89% of the atoms' spin on one V, it has 6 O at 1.91 to 2.04 Å, where Ti had 6 O at 1.86 to 2.06 Å.", "At a charge of −1, HSE06 leaves a force of 1.0 eV/Å, net of any in the perfect cell, on an atom, so that state might gain up to some tenths of an eV by relaxing.", "Another form of this crystal is 5 meV per atom lower, so this one may be unstable to a distortion that this supercell can't hold."]}, "run_times": {"this_property": ["Our DFT code, r²SCAN single point (24 atoms, 36 k-points): 10 s on 4 vCPUs (AMD EPYC).", "Our DFT code, HSE06 single point with band energies (24 atoms, 54 k-points, bands at 1 k-point): 77 s on 16 vCPUs (AMD EPYC).", "Our DFT code, r²SCAN single point with band energies (24 atoms, 72 k-points, bands at 4 k-points): 15 s on 4 vCPUs (AMD EPYC).", "Our DFT code, r²SCAN DFPT Γ-point phonons, permittivity and Born charges with their ground state (24 atoms, 72 k-points, further k-points of its own for the field's response): 79 s on 16 vCPUs (AMD EPYC).", "pydefect, finite-size charge corrections, 13 runs: 2 to 4 s each on 4 vCPUs, summing to 29 s.", "Its runs, timed or not, include those on the perfect crystal, and the semilocal search for the defect's structures."]}}